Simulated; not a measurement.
{"formula": "LiInP2O7", "space_group": "P2_1", "property": "quasiparticle band gap", "method": {"name": "G₀W₀ from r²SCAN, without phonons or spin–orbit coupling, but for the values that name the coupling", "program": "dft", "known_error": "In our tests on 11 crystals to which it gave over 7 eV, G₀W₀ from r²SCAN missed the measured band gap by 0.45 eV on average and by up to 0.9, and was too wide in all five oxides and too narrow in three of four fluorides."}, "notes": ["For the gap with spin–orbit coupling, each band edge is moved as the coupling moves it in r²SCAN.", "Excitons absorb light below this gap: by some tens of meV in a covalent semiconductor, by up to several tenths of an eV in an oxide, and by 1 to 4 eV where molecular ions or separate groups, such as NO₂⁻ or VO₄³⁻, hold them.", "The DFT code gives the quasiparticle levels, and our own scripts extrapolate them in plane waves and k-points and interpolate them onto a denser mesh of k-points.", "Coordinates of k are in the reciprocal axes of the conventional cell."], "values": {"band_gap_eV": 7.78, "gap_type": "indirect", "valence_top_at": "zone-boundary point k = (0, 0, 0.5)", "conduction_bottom_at": "Γ", "least_direct_gap_eV": 7.87, "least_direct_gap_at": "Γ", "numerical_error_eV": 0.08, "quasiparticle_weight_at_valence_top": 0.81, "quasiparticle_weight_at_conduction_bottom": 0.86, "gap_between_the_same_states_in_r²SCAN_eV": 5.02, "gap_between_the_same_states_with_bare_exchange_eV": 15.1, "band_gap_with_spin_orbit_eV": 7.78, "least_direct_gap_with_spin_orbit_eV": 7.87}, "structure": {"cell": {"a": 4.915, "b": 8.461, "c": 7.098, "beta": 109.65}, "sites": [["Li", "2a", 0.1883, 0, 0.1676], ["In", "2a", 0.2165, 0.3579, 0.2326], ["P", "2a", 0.2012, 0.0706, 0.5776], ["P", "2a", 0.4039, 0.6771, 0.0314], ["O", "2a", 0.0682, 0.5444, 0.3697], ["O", "2a", 0.1377, 0.1524, 0.3766], ["O", "2a", 0.2101, 0.8226, 0.9934], ["O", "2a", 0.2336, 0.5234, 0.0047], ["O", "2a", 0.3658, 0.9183, 0.5802], ["O", "2a", 0.3915, 0.1751, 0.0885], ["O", "2a", 0.4051, 0.1939, 0.7365]], "relaxed_in": "r²SCAN", "starting_structure": "a calculated one from the Materials Project"}, "ground_state": {"method": "r²SCAN", "program": "dft", "energy_above_hull_meV_per_atom": 0, "band_gap_eV": 5.02, "magnetic_order": "none"}, "notes_on_the_results": {"notes": ["On 24 k-points, with the screening and the empty bands cut off at 100 eV, G₀W₀'s gap is an unconverged 7.33 eV. Extrapolating the mesh, from 12 and 24 points, changes that by −0.01 eV. Extrapolating the basis, by runs with harder PAW files and cutoffs of up to 260 eV on a coarser mesh, and by a remainder that is fitted to higher cutoffs in small cells, changes it by +0.45 eV. An edge lies between the mesh's points, where the correction is interpolated. The numerical error is about ±0.08 eV, mostly from the basis.", "Leaving out phonons usually makes so wide a gap wider than the real one, but G₀W₀ itself can fall short here, and the two errors then partly cancel: against measured gaps with the phonons' narrowing removed, G₀W₀ from r²SCAN was 0.3 eV too narrow in MgO and 0.9 in LiF.", "Spin–orbit coupling changes r²SCAN's gap by under 0.02 eV."]}, "run_times": {"this_property": ["G₀W₀@r²SCAN quasiparticle energies with their ground state, 3 runs (22 atoms): from 46 s (4 k-points, 699 bands, 100 eV screening cutoff) to 1.7 min (12 k-points, 699 bands, 100 eV screening cutoff) on 4 vCPUs (Intel Xeon), summing to 3.7 min.", "G₀W₀@r²SCAN quasiparticle energies with their ground state, 2 runs (22 atoms): 30 s (4 k-points, 1,414 bands, 165 eV screening cutoff) and 42 s (24 k-points, 699 bands, 100 eV screening cutoff) on 16 vCPUs (AMD EPYC).", "G₀W₀@r²SCAN quasiparticle energies with their ground state (22 atoms, 4 k-points, 2,722 bands, 260 eV screening cutoff): 45 s on 60 vCPUs (AMD EPYC).", "r²SCAN single point with band energies (22 atoms, 40 k-points, bands at 9 k-points): 25 s on 4 vCPUs (Intel Xeon).", "r²SCAN+SOC single point with band energies (22 atoms, 40 k-points, with a search for the band edges over many further k-points): 26 s on 16 vCPUs (AMD EPYC).", "Together these used 88 vCPU-minutes."]}}